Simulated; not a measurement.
{"formula": "NiIr3", "space_group": "P4/mmm", "property": "magnetocrystalline anisotropy and orbital moments", "method": {"name": "r²SCAN with spin–orbit coupling, in the projected form, by second variation, summed by tetrahedra", "program": "dft", "known_error": "On 20 ferromagnetic metals in our tests, given their measured structures and orders, it had the measured easy direction for 16 and the anisotropy constant within a factor of two for 10, but another order can reverse its sign. r²SCAN has no unique form for spins that can tilt. On 60 random magnets with small cells, in the DFT code but with smearing, older PAW data and coarser k-meshes, the spin–orbit part in its multicollinear form, which we trust less, differed from the projected form's by a median of 21%, and had the other sign for 6. In the projected form, second variation came within 10% of self-consistent runs for 56 of the 58 of those that had both."}, "notes": ["With so heavy an element, second variation can be a third off a self-consistent result.", "The anisotropy is for 0 K, and includes the dipolar energy. We haven't tested the orbital moments against measurements.", "An element's sites are numbered as they come in the structure."], "caution": "The crystal's structure or ground state is in some doubt; see the notes after the results.", "values": {"anisotropy_constant_MJ_per_m3": 0.97, "anisotropy_energy_meV_per_magnetic_atom": 0.32, "easy_axis": "c", "direction_is_clear_of_the_k_point_error": true, "spin_magnetisation_T": 0.11, "orbital_moments_μB": {"spins along c": {"Ni": 0.022, "Ir1": 0.01, "Ir2": 0.015}, "spins along a": {"Ni": 0.015, "Ir1": 0.005, "Ir2": 0.005}}}, "structure": {"cell": {"a": 2.705, "c": 7.282}, "sites": [["Ni", "1a", 0, 0, 0], ["Ir", "1b", 0, 0, 0.5], ["Ir", "2h", 0.5, 0.5, 0.2383]], "relaxed_in": "r²SCAN", "starting_structure": "a calculated one from the Alexandria database"}, "ground_state": {"method": "r²SCAN", "program": "dft", "energy_above_hull_meV_per_atom": 33, "magnetic_order": "ferromagnetic", "kind_of_order_is_decided_in_this_method": false}, "notes_on_the_results": {"notes": ["Spin–orbit coupling is added to the collinear state by second variation. In r²SCAN the spin moments within atomic spheres are Ni 0.42, Ir1 −0.08, Ir2 0.09 μB.", "The easy axis is c. Spins at right angles to it, along a, cost 0.322 meV per magnetic atom more, so K = 0.97 MJ/m³, to within about 0.08 from the k-points and how they are summed.", "In meV per magnetic atom, the energy along a less that along c is made of +0.335 from spin–orbit coupling in second variation with smearing, −0.010 from removing the smearing and −0.002 from the dipolar fields between the atoms (without a sample's shape). Half the change in each element's spin–orbit energy is Ni −0.076, Ir +0.318. That splits what two elements cause together equally between them, and would add up to the first part if second order were exact.", "Orbital moments are means over a site's atoms, projected on orthogonalised (Löwdin) atomic orbitals, in second variation, and positive where parallel to the atom's spin.", "The anisotropy field 2|K|/M would be 22.5 T and the hardness 10.19, but no field, magnetic hardness or energy product is given as a value where μ₀M is under 0.2 T.", "The dipolar part is summed over the spin density of the run without spin–orbit coupling. It leaves out each atom's field on itself, taking an atom to be all the points that lie nearest to it.", "In its projected form, r²SCAN sees the spin density only along the direction that is being tested, so a tilt of the spins away from that direction has no exchange field.", "The finest k-mesh has 26,460 points. The directions' energies are summed on it by tetrahedra, which have no smearing but converge more slowly with the k-mesh. The density, the spin and orbital moments and the elements' shares have a Gaussian smearing of 0.1 eV. The PAW data and the cutoff, of 627 eV, are the defaults of the DFT code.", "The remaining notes are on the crystal's structure and ground state.", "Another structure of this formula, one from the Materials Project in space group I4/mmm, lies 14 meV per atom below the crystal.", "The magnetic order is undecided, since the lowest states are too close to rank with confidence. DFT often gives a metal weak moments that the real one lacks, so this one's may not be real."]}, "run_times": {"this_property": ["r²SCAN single point (4 atoms, 980 k-points, spin-polarised): 10 s on 4 vCPUs (Intel Xeon).", "NumPy and SciPy, dipolar sum over the spin density: 1 s on 4 vCPUs (Intel Xeon).", "r²SCAN single point with force-theorem magnetic anisotropy, continued from the converged state, 2 runs (4 atoms, 980 k-points, spin-polarised): 76 s (7,840-point k-mesh for the non-self-consistent bands) and 2.5 min (26,460-point k-mesh for the non-self-consistent bands) on 4 vCPUs (Intel Xeon).", "Together these used 16 vCPU-minutes."]}}